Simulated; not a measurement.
{"formula": "RuRhPt6", "space_group": "C2/m", "property": "electric field gradients and quadrupole couplings", "method": {"name": "r²SCAN", "program": "dft", "known_error": "These runs use the DFT code's usual PAW data, as the ground state did."}, "notes": ["The gradients are for atoms at rest. Vzz is the tensor's principal value of largest size. A coupling is the size of eQVzz/h, for the isotope's tabulated quadrupole moment Q (Stone, IAEA, INDC(NDS)-0833, 2021). A site's number counts its element's sites in the structure's order.", "Spin–orbit coupling is left out, which can move the gradients at and beside Pt. In our tests it moved some heavy elements' by next to nothing, and Bi's in Bi₂Se₃ by over half.", "The gradients are those of the magnetic state, whose order, uneven filling of the orbitals or slight distortion can give a site a gradient or an asymmetry that the structure's symmetry forbids. Where it makes a site's atoms differ, the largest is given. An NQR line leaves out the hyperfine field of that order, which would split it.", "The remaining notes are on the crystal's structure and ground state.", "The magnetic orders were compared without spin–orbit coupling, which is strong on Ru, and can change which is lowest.", "r²SCAN can give a metal moments that are too large, or that the real one lacks, and can choose the wrong order."], "caution": "Some of these results are doubtful; see the notes after them.", "structure": {"cell": {"a": 8.772, "b": 3.899, "c": 7.795, "beta": 116.42}, "sites": [["Ru", "2a", 0, 0, 0], ["Rh", "2c", 0, 0, 0.5], ["Pt", "4i", 0.2498, 0, 0.8756], ["Pt", "4i", 0.2505, 0, 0.3746], ["Pt", "4i", 0.4989, 0, 0.7529]], "relaxed_in": "r²SCAN", "starting_structure": "a calculated one from the Alexandria database"}, "values": {"sites": {"Ru": {"Vzz_1e21_V_per_m2": -0.75, "asymmetry": 0.61, "isotope": "101Ru", "quadrupole_coupling_size_MHz": 8.34, "highest_NQR_line_MHz": 2.35}, "Rh": {"Vzz_1e21_V_per_m2": 1.43, "asymmetry": 0.44}, "Pt1": {"Vzz_1e21_V_per_m2": -0.99, "asymmetry": 0.12, "Vzz_axis": "along its bonds to Pt and Rh"}, "Pt2": {"Vzz_1e21_V_per_m2": 0.81, "asymmetry": 0.81, "Vzz_axis": "along its bonds to Pt and Ru"}, "Pt3": {"Vzz_1e21_V_per_m2": -2.32, "asymmetry": 0.31, "Vzz_axis": "at 90° to its shortest bond (to Ru)"}}}, "ground_state": {"method": "r²SCAN", "program": "dft", "energy_above_hull_meV_per_atom": 16, "magnetic_order": "ferromagnetic"}, "notes_on_the_results": {"notes": ["By Löwdin's projections in the DFT code, Pt1's d orbitals hold 8.89 electrons, and dxy + dx²−y² − (dxz + dyz)/2 − dz² is −0.02, with z along the axis of Vzz; Pt2's d orbitals hold 8.90 electrons, and dxy + dx²−y² − (dxz + dyz)/2 − dz² is +0.02, with z along the axis of Vzz; Pt3's d orbitals hold 8.92 electrons, and dxy + dx²−y² − (dxz + dyz)/2 − dz² is −0.03, with z along the axis of Vzz. These counts move charge from anions to cations, so they compare only between sites with like neighbours, and to about 0.03 electron. A positive imbalance makes Vzz more positive, but uneven p orbitals, which aren't counted, often outweigh it.", "The gradient at Pt1, Pt2 and Pt3 is what is left of large parts that cancel.", "At Ru and Rh, a coarser mesh of k-points may change the gradient by up to a quarter, or by 0.04 × 10²¹ V/m² where it is small.", "We haven't compared a gradient at Pt1, Pt2 and Pt3 with measurement, so the known error doesn't cover it.", "Where the asymmetry is near 1, Vzz's sign and axis say little."]}, "run_times": {"this_property": ["r²SCAN single point with electric field gradients (8 atoms, 3,630 k-points, spin-polarised): 2.4 min on 16 vCPUs (Intel Xeon).", "r²SCAN single point with electric field gradients on a coarser k-mesh as a check (8 atoms, 1,728 k-points, spin-polarised): 80 s on 16 vCPUs (Intel Xeon).", "r²SCAN single point (8 atoms, 864 k-points, spin-polarised): 1.7 min on 16 vCPUs (AMD EPYC).", "Together these used 86 vCPU-minutes."]}}